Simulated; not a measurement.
{"formula": "K2TcF6", "space_group": "P-3m1", "property": "effective masses", "method": {"name": "r²SCAN without spin–orbit coupling or phonons, as the bare bands' conductivity masses, averaged over each edge's carriers at 300 K", "program": "The DFT code and BoltzTraP2 26.3.1", "known_error": "We have no test on magnets or on bands as narrow as its electrons' and holes', whose masses depend strongly on the functional, and whose real carriers often hop as small polarons."}, "notes": ["A carrier's mass is the harmonic mean over directions.", "The distance to the next band is the least at one k-point, among the states within 0.1 eV of the edge.", "The masses are averaged over magnetic domains.", "The moments are held in their order, which a real crystal may have lost at 300 K. Another order, even of nearly the same energy, can halve or double a heavy mass.", "Values are capped at 50 mₑ. A heavier mass is only rough, and the interpolation's noise can make it far too light.", "The remaining notes are on the crystal's structure and ground state.", "r²SCAN can choose the wrong magnetic order, or give one to a crystal that really has none."], "caution": "Some of these results are doubtful; see the notes after them.", "values": {"electron_mass_mₑ": 30, "electron_masses_by_direction_mₑ": {"in the ab plane": 20, "along c": "over 50"}, "electron_density_of_states_mass_mₑ": 22, "effective_density_of_conduction_states_at_300_K_per_cm3": 2.7e+21, "distance_to_the_next_conduction_band_of_its_spin_eV": 0.0, "hole_mass_mₑ": 18, "hole_masses_by_direction_mₑ": {"in the ab plane": 12, "along c": "over 50"}, "hole_density_of_states_mass_mₑ": 22, "effective_density_of_valence_states_at_300_K_per_cm3": 2.5e+21, "distance_to_the_next_valence_band_of_its_spin_eV": 0.01}, "structure": {"cell": {"a": 5.792, "c": 4.582}, "sites": [["K", "2d", "1/3", "2/3", 0.2934], ["Tc", "1a", 0, 0, 0], ["F", "6i", 0.1625, 0.8375, 0.7696]], "relaxed_in": "r²SCAN", "starting_structure": "a measured one from the Crystallography Open Database"}, "ground_state": {"method": "r²SCAN", "program": "dft", "energy_above_hull_meV_per_atom": 0, "magnetic_order": "antiferromagnetic"}, "notes_on_the_results": {"notes": ["Electrons: 20.4 mₑ in the ab plane and 410 along c, with a harmonic mean of 29.9. Their density-of-states mass, with all bands and valleys, is 22.4 mₑ. At the edge's own wavevector, the next band of its spin lies 0.06 eV higher. Among the states within 0.1 eV of the edge, that vertical distance falls to zero.", "Holes: 12.2 mₑ in the ab plane and 1200 along c, with a harmonic mean of 18.3. Their density-of-states mass, with all bands and valleys, is 21.7 mₑ. At the edge's own wavevector, the next band of its spin lies 0.08 eV lower. Among the states within 0.1 eV of the edge, that vertical distance falls to about 0.01 eV.", "The magnetic cell is twice as large as the crystal's primitive cell. That folds the bands, so the next band can be the same one, brought from another wavevector.", "A check of the slopes at some points suggests that the interpolation makes the electrons about 10% too heavy.", "The remaining notes are on the crystal's structure and ground state.", "Without a U, the gap in r²SCAN of a compound with moments on an open d shell can be several times too narrow."]}, "run_times": {"this_property": ["r²SCAN single point with band energies, 5 runs (18 atoms, 192 k-points, spin-polarised): from 13 s (bands at 1 k-point) to 53 s (bands at 320 k-points) on 16 vCPUs (AMD EPYC), summing to 2.9 min.", "BoltzTraP2, band interpolation and Boltzmann transport (18 atoms, 12 bands, 306 irreducible k-points): 5 s on 4 vCPUs (AMD EPYC).", "Together these used 46 vCPU-minutes."]}}